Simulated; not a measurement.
{"formula": "(H3O)Al(H5O2)F5·2H2O", "space_group": "Pc", "property": "infrared spectrum", "method": {"name": "r²SCAN+rVV10, from the harmonic vibrations at Γ and the Born charges, with the response to a field in r²SCAN", "program": "dft", "known_error": "In our tests of r²SCAN on 200 measured infrared and Raman lines of 41 crystals, half of the frequencies were within 1.6% and nine in ten within 7%, soft ones worst, but no intensity was compared with a measurement."}, "notes": ["By symmetry, the optical modes are 67A′ + 68A″, seen in both Raman and infrared spectra.", "Only a few kinds of bond are examined in naming a mode's motion, so it may also stretch others.", "The lines are at their harmonic, transverse frequencies. Stability away from Γ wasn't calculated. Intensities are areas, averaged over directions and for a mole of the formula as it's written. A relative one has the largest as 100. Brackets give the direction of the field that is absorbed. Only the main shares of the kinetic energy are given.", "The remaining notes are on the crystal's structure and ground state.", "The gap in r²SCAN+rVV10 is typically 20 to 30% too narrow, by our tests."], "caution": "Some of these results are doubtful; see the notes after them.", "values": {"infrared_active_lines": 135, "strongest_line_cm-1": 1029, "its_intensity_km_per_mol": 3277, "total_intensity_km_per_mol": 30511, "highest_polar_longitudinal_frequency_cm-1": 3520, "lines": [{"frequency_cm-1": 44, "symmetry": "A′ (⊥ b)", "relative_intensity": 0, "raman_active": true, "kinetic_energy": "O 75%"}, {"frequency_cm-1": 54, "symmetry": "A″ (∥ b)", "relative_intensity": 0, "raman_active": true, "kinetic_energy": "F 59%, O 22%, Al 15%"}, {"frequency_cm-1": 56, "symmetry": "A′ (⊥ b)", "relative_intensity": 0, "raman_active": true, "kinetic_energy": "F 77%, Al 17%"}, {"frequency_cm-1": 60, "symmetry": "A″ (∥ b)", "relative_intensity": 0, "raman_active": true, "kinetic_energy": "F 58%, O 34%"}, {"frequency_cm-1": 71, "symmetry": "A″ (∥ b)", "relative_intensity": 0, "raman_active": true, "kinetic_energy": "O 81%"}, {"frequency_cm-1": 81, "symmetry": "A′ (⊥ b)", "relative_intensity": 0, "raman_active": true, "kinetic_energy": "O 81%"}, {"frequency_cm-1": 95, "symmetry": "A′ (⊥ b)", "relative_intensity": 1, "raman_active": true, "kinetic_energy": "O 85%"}, {"frequency_cm-1": 99, "symmetry": "A″ (∥ b)", "relative_intensity": 0, "raman_active": true, "kinetic_energy": "F 46%, O 35%"}, {"frequency_cm-1": 100, "symmetry": "A′ (⊥ b)", "relative_intensity": 0, "raman_active": true, "kinetic_energy": "F 48%, O 44%"}, {"frequency_cm-1": 104, "symmetry": "A″ (∥ b)", "relative_intensity": 1, "raman_active": true, "kinetic_energy": "O 71%, F 19%"}, {"frequency_cm-1": 121, "symmetry": "A″ (∥ b)", "relative_intensity": 0, "raman_active": true, "kinetic_energy": "O 75%"}, {"frequency_cm-1": 126, "symmetry": "A′ (⊥ b)", "relative_intensity": 2, "raman_active": true, "kinetic_energy": "O 62%, F 24%"}, {"frequency_cm-1": 135, "symmetry": "A′ (⊥ b)", "relative_intensity": 0, "raman_active": true, "kinetic_energy": "O 68%, F 21%"}, {"frequency_cm-1": 143, "symmetry": "A″ (∥ b)", "relative_intensity": 0, "raman_active": true, "kinetic_energy": "O 85%"}, {"frequency_cm-1": 152, "symmetry": "A″ (∥ b)", "relative_intensity": 4, "raman_active": true, "kinetic_energy": "O 54%, F 30%"}, {"frequency_cm-1": 156, "symmetry": "A′ (⊥ b)", "relative_intensity": 0, "raman_active": true, "kinetic_energy": "O 65%, F 24%"}, {"frequency_cm-1": 171, "symmetry": "A″ (∥ b)", "relative_intensity": 0, "raman_active": true, "kinetic_energy": "F 49%, O 41%"}, {"frequency_cm-1": 171, "symmetry": "A′ (⊥ b)", "relative_intensity": 0, "raman_active": true, "kinetic_energy": "O 61%, F 27%"}, {"frequency_cm-1": 177, "symmetry": "A″ (∥ b)", "relative_intensity": 0, "raman_active": true, "kinetic_energy": "O 59%, F 31%"}, {"frequency_cm-1": 180, "symmetry": "A′ (⊥ b)", "relative_intensity": 7, "raman_active": true, "kinetic_energy": "O 66%, F 24%"}, {"frequency_cm-1": 186, "symmetry": "A″ (∥ b)", "relative_intensity": 0, "raman_active": true, "kinetic_energy": "O 53%, F 38%"}, {"frequency_cm-1": 191, "symmetry": "A″ (∥ b)", "relative_intensity": 0, "raman_active": true, "kinetic_energy": "F 64%, O 30%"}, {"frequency_cm-1": 199, "symmetry": "A′ (⊥ b)", "relative_intensity": 0, "raman_active": true, "kinetic_energy": "F 90%"}, {"frequency_cm-1": 205, "symmetry": "A″ (∥ b)", "relative_intensity": 0, "raman_active": true, "kinetic_energy": "F 66%, O 28%"}, {"frequency_cm-1": 206, "symmetry": "A″ (∥ b)", "relative_intensity": 0, "raman_active": true, "kinetic_energy": "F 71%, O 24%"}, {"frequency_cm-1": 208, "symmetry": "A′ (⊥ b)", "relative_intensity": 0, "raman_active": true, "kinetic_energy": "F 87%"}, {"frequency_cm-1": 211, "symmetry": "A′ (⊥ b)", "relative_intensity": 1, "raman_active": true, "kinetic_energy": "F 52%, O 41%"}, {"frequency_cm-1": 221, "symmetry": "A′ (⊥ b)", "relative_intensity": 2, "raman_active": true, "kinetic_energy": "F 56%, O 38%"}, {"frequency_cm-1": 227, "symmetry": "A″ (∥ b)", "relative_intensity": 0, "raman_active": true, "kinetic_energy": "O 54%, F 37%"}, {"frequency_cm-1": 231, "symmetry": "A′ (⊥ b)", "relative_intensity": 3, "raman_active": true, "kinetic_energy": "F 49%, O 41%"}, {"frequency_cm-1": 235, "symmetry": "A″ (∥ b)", "relative_intensity": 0, "raman_active": true, "kinetic_energy": "O 54%, F 38%"}, {"frequency_cm-1": 244, "symmetry": "A′ (⊥ b)", "relative_intensity": 1, "raman_active": true, "kinetic_energy": "O 66%, F 25%"}, {"frequency_cm-1": 245, "symmetry": "A″ (∥ b)", "relative_intensity": 0, "raman_active": true, "kinetic_energy": "O 56%, F 35%"}, {"frequency_cm-1": 261, "symmetry": "A′ (⊥ b)", "relative_intensity": 11, "raman_active": true, "kinetic_energy": "F 47%, O 42%"}, {"frequency_cm-1": 265, "symmetry": "A″ (∥ b)", "relative_intensity": 0, "raman_active": true, "kinetic_energy": "O 73%, F 16%"}, {"frequency_cm-1": 272, "symmetry": "A′ (⊥ b)", "relative_intensity": 0, "raman_active": true, "kinetic_energy": "O 54%, F 22%"}, {"frequency_cm-1": 291, "symmetry": "A″ (∥ b)", "relative_intensity": 0, "raman_active": true, "kinetic_energy": "F 63%, O 28%"}, {"frequency_cm-1": 292, "symmetry": "A′ (⊥ b)", "relative_intensity": 0, "raman_active": true, "kinetic_energy": "O 64%, F 23%"}, {"frequency_cm-1": 298, "symmetry": "A″ (∥ b)", "relative_intensity": 1, "raman_active": true, "kinetic_energy": "O 67%, F 18%"}, {"frequency_cm-1": 310, "symmetry": "A″ (∥ b)", "relative_intensity": 0, "raman_active": true, "kinetic_energy": "F 67%, O 20%"}, {"frequency_cm-1": 314, "symmetry": "A′ (⊥ b)", "relative_intensity": 6, "raman_active": true, "kinetic_energy": "F 55%, O 38%"}, {"frequency_cm-1": 318, "symmetry": "A″ (∥ b)", "relative_intensity": 9, "raman_active": true, "kinetic_energy": "F 51%, Al 37%"}, {"frequency_cm-1": 338, "symmetry": "A′ (⊥ b)", "relative_intensity": 0, "raman_active": true, "kinetic_energy": "F 52%, Al 35%"}, {"frequency_cm-1": 346, "symmetry": "A″ (∥ b)", "relative_intensity": 4, "raman_active": true, "kinetic_energy": "F 70%, O 19%"}, {"frequency_cm-1": 382, "symmetry": "A′ (⊥ b)", "relative_intensity": 0, "raman_active": true, "kinetic_energy": "F 77%, O 17%"}, {"frequency_cm-1": 388, "symmetry": "A″ (∥ b)", "relative_intensity": 0, "raman_active": true, "kinetic_energy": "F 80%"}, {"frequency_cm-1": 397, "symmetry": "A′ (⊥ b)", "relative_intensity": 4, "raman_active": true, "kinetic_energy": "F 67%, Al 15%"}, {"frequency_cm-1": 402, "symmetry": "A′ (⊥ b)", "relative_intensity": 0, "raman_active": true, "kinetic_energy": "F 83%"}, {"frequency_cm-1": 407, "symmetry": "A′ (⊥ b)", "relative_intensity": 1, "raman_active": true, "kinetic_energy": "F 71%, O 16%"}, {"frequency_cm-1": 415, "symmetry": "A″ (∥ b)", "relative_intensity": 0, "raman_active": true, "kinetic_energy": "F 76%"}, {"frequency_cm-1": 423, "symmetry": "A″ (∥ b)", "relative_intensity": 0, "raman_active": true, "kinetic_energy": "F 68%"}, {"frequency_cm-1": 437, "symmetry": "A′ (⊥ b)", "relative_intensity": 8, "raman_active": true, "kinetic_energy": "O 67%, F 17%"}, {"frequency_cm-1": 467, "symmetry": "A″ (∥ b)", "relative_intensity": 0, "raman_active": true, "kinetic_energy": "O 70%, H 16%"}, {"frequency_cm-1": 527, "symmetry": "A″ (∥ b)", "relative_intensity": 0, "raman_active": true, "kinetic_energy": "F 84%"}, {"frequency_cm-1": 527, "symmetry": "A′ (⊥ b)", "relative_intensity": 0, "raman_active": true, "kinetic_energy": "F 87%"}, {"frequency_cm-1": 543, "symmetry": "A′ (⊥ b)", "relative_intensity": 2, "raman_active": true, "kinetic_energy": "H 38%, F 32%, Al 27%"}, {"frequency_cm-1": 559, "symmetry": "A″ (∥ b)", "relative_intensity": 0, "raman_active": true, "kinetic_energy": "H 73%"}, {"frequency_cm-1": 564, "symmetry": "A′ (⊥ b)", "relative_intensity": 0, "raman_active": true, "kinetic_energy": "H 49%, Al 31%, F 15%"}, {"frequency_cm-1": 585, "symmetry": "A″ (∥ b)", "relative_intensity": 0, "raman_active": true, "kinetic_energy": "Al 45%, F 28%, H 25%"}, {"frequency_cm-1": 587, "symmetry": "A′ (⊥ b)", "relative_intensity": 20, "raman_active": true, "kinetic_energy": "Al 36%, H 33%, F 30%"}, {"frequency_cm-1": 607, "symmetry": "A″ (∥ b)", "relative_intensity": 1, "raman_active": true, "kinetic_energy": "H 84%"}, {"frequency_cm-1": 623, "symmetry": "A′ (⊥ b)", "relative_intensity": 2, "raman_active": true, "kinetic_energy": "F 48%, H 32%"}, {"frequency_cm-1": 624, "symmetry": "A″ (∥ b)", "relative_intensity": 7, "raman_active": true, "kinetic_energy": "F 79%, Al 21%"}, {"frequency_cm-1": 625, "symmetry": "A′ (⊥ b)", "relative_intensity": 3, "raman_active": true, "kinetic_energy": "H 45%, F 36%"}, {"frequency_cm-1": 635, "symmetry": "A′ (⊥ b)", "relative_intensity": 0, "raman_active": true, "kinetic_energy": "H 74%, O 23%"}, {"frequency_cm-1": 636, "symmetry": "A″ (∥ b)", "relative_intensity": 0, "raman_active": true, "kinetic_energy": "O 71%"}, {"frequency_cm-1": 643, "symmetry": "A′ (⊥ b)", "relative_intensity": 0, "raman_active": true, "kinetic_energy": "O 52%, H 46%"}, {"frequency_cm-1": 645, "symmetry": "A″ (∥ b)", "relative_intensity": 0, "raman_active": true, "kinetic_energy": "H 85%"}, {"frequency_cm-1": 651, "symmetry": "A′ (⊥ b)", "relative_intensity": 9, "raman_active": true, "kinetic_energy": "H 81%"}, {"frequency_cm-1": 654, "symmetry": "A″ (∥ b)", "relative_intensity": 0, "raman_active": true, "kinetic_energy": "Al 38%, F 24%, H 23%"}, {"frequency_cm-1": 657, "symmetry": "A″ (∥ b)", "relative_intensity": 0, "raman_active": true, "kinetic_energy": "H 87%"}, {"frequency_cm-1": 691, "symmetry": "A′ (⊥ b)", "relative_intensity": 3, "raman_active": true, "kinetic_energy": "H 96%"}, {"frequency_cm-1": 716, "symmetry": "A″ (∥ b)", "relative_intensity": 1, "raman_active": true, "kinetic_energy": "H 95%"}, {"frequency_cm-1": 723, "symmetry": "A′ (⊥ b)", "relative_intensity": 0, "raman_active": true, "kinetic_energy": "H 94%"}, {"frequency_cm-1": 739, "symmetry": "A″ (∥ b)", "relative_intensity": 0, "raman_active": true, "kinetic_energy": "H 97%"}, {"frequency_cm-1": 741, "symmetry": "A′ (⊥ b)", "relative_intensity": 10, "raman_active": true, "kinetic_energy": "H 92%"}, {"frequency_cm-1": 748, "symmetry": "A″ (∥ b)", "relative_intensity": 5, "raman_active": true, "kinetic_energy": "H 92%"}, {"frequency_cm-1": 760, "symmetry": "A′ (⊥ b)", "relative_intensity": 9, "raman_active": true, "kinetic_energy": "H 93%"}, {"frequency_cm-1": 778, "symmetry": "A″ (∥ b)", "relative_intensity": 3, "raman_active": true, "kinetic_energy": "H 94%"}, {"frequency_cm-1": 809, "symmetry": "A″ (∥ b)", "relative_intensity": 1, "raman_active": true, "kinetic_energy": "H 96%"}, {"frequency_cm-1": 815, "symmetry": "A′ (⊥ b)", "relative_intensity": 1, "raman_active": true, "kinetic_energy": "H 96%"}, {"frequency_cm-1": 836, "symmetry": "A″ (∥ b)", "relative_intensity": 0, "raman_active": true, "kinetic_energy": "H 90%"}, {"frequency_cm-1": 862, "symmetry": "A′ (⊥ b)", "relative_intensity": 6, "raman_active": true, "kinetic_energy": "H 94%"}, {"frequency_cm-1": 875, "symmetry": "A″ (∥ b)", "relative_intensity": 5, "raman_active": true, "kinetic_energy": "H 95%"}, {"frequency_cm-1": 879, "symmetry": "A′ (⊥ b)", "relative_intensity": 8, "raman_active": true, "kinetic_energy": "H 95%"}, {"frequency_cm-1": 950, "symmetry": "A″ (∥ b)", "relative_intensity": 1, "raman_active": true, "kinetic_energy": "H 94%"}, {"frequency_cm-1": 956, "symmetry": "A′ (⊥ b)", "relative_intensity": 0, "raman_active": true, "kinetic_energy": "H 97%"}, {"frequency_cm-1": 987, "symmetry": "A′ (⊥ b)", "relative_intensity": 2, "raman_active": true, "kinetic_energy": "H 91%"}, {"frequency_cm-1": 988, "symmetry": "A″ (∥ b)", "relative_intensity": 0, "raman_active": true, "kinetic_energy": "H 91%"}, {"frequency_cm-1": 995, "symmetry": "A′ (⊥ b)", "relative_intensity": 7, "raman_active": true, "kinetic_energy": "H 95%"}, {"frequency_cm-1": 1011, "symmetry": "A″ (∥ b)", "relative_intensity": 1, "raman_active": true, "kinetic_energy": "H 93%"}, {"frequency_cm-1": 1027, "symmetry": "A″ (∥ b)", "relative_intensity": 0, "raman_active": true, "kinetic_energy": "H 95%"}, {"frequency_cm-1": 1029, "symmetry": "A′ (⊥ b)", "relative_intensity": 100, "raman_active": true, "kinetic_energy": "H 89%"}, {"frequency_cm-1": 1050, "symmetry": "A′ (⊥ b)", "relative_intensity": 0, "raman_active": true, "kinetic_energy": "H 96%"}, {"frequency_cm-1": 1053, "symmetry": "A″ (∥ b)", "relative_intensity": 2, "raman_active": true, "kinetic_energy": "H 93%"}, {"frequency_cm-1": 1243, "symmetry": "A′ (⊥ b)", "relative_intensity": 2, "raman_active": true, "kinetic_energy": "H 93%"}, {"frequency_cm-1": 1247, "symmetry": "A″ (∥ b)", "relative_intensity": 15, "raman_active": true, "kinetic_energy": "H 93%"}, {"frequency_cm-1": 1325, "symmetry": "A′ (⊥ b)", "relative_intensity": 0, "raman_active": true, "kinetic_energy": "H 92%"}, {"frequency_cm-1": 1325, "symmetry": "A″ (∥ b)", "relative_intensity": 11, "raman_active": true, "kinetic_energy": "H 92%"}, {"frequency_cm-1": 1580, "symmetry": "A′ (⊥ b)", "relative_intensity": 35, "raman_active": true, "kinetic_energy": "H 95%"}, {"frequency_cm-1": 1616, "symmetry": "A″ (∥ b)", "relative_intensity": 10, "raman_active": true, "kinetic_energy": "H 96%"}, {"frequency_cm-1": 1624, "symmetry": "A′ (⊥ b)", "relative_intensity": 0, "raman_active": true, "kinetic_energy": "H 94%"}, {"frequency_cm-1": 1630, "symmetry": "A″ (∥ b)", "relative_intensity": 0, "raman_active": true, "kinetic_energy": "H 95%"}, {"frequency_cm-1": 1647, "symmetry": "A″ (∥ b)", "relative_intensity": 0, "raman_active": true, "kinetic_energy": "H 94%"}, {"frequency_cm-1": 1653, "symmetry": "A′ (⊥ b)", "relative_intensity": 0, "raman_active": true, "kinetic_energy": "H 94%"}, {"frequency_cm-1": 1680, "symmetry": "A″ (∥ b)", "relative_intensity": 0, "raman_active": true, "kinetic_energy": "H 95%"}, {"frequency_cm-1": 1681, "symmetry": "A′ (⊥ b)", "relative_intensity": 2, "raman_active": true, "kinetic_energy": "H 95%"}, {"frequency_cm-1": 1706, "symmetry": "A′ (⊥ b)", "relative_intensity": 10, "raman_active": true, "kinetic_energy": "H 95%"}, {"frequency_cm-1": 1708, "symmetry": "A″ (∥ b)", "relative_intensity": 4, "raman_active": true, "kinetic_energy": "H 95%"}, {"frequency_cm-1": 1763, "symmetry": "A′ (⊥ b)", "relative_intensity": 0, "raman_active": true, "kinetic_energy": "H 97%"}, {"frequency_cm-1": 1764, "symmetry": "A″ (∥ b)", "relative_intensity": 0, "raman_active": true, "kinetic_energy": "H 97%"}, {"frequency_cm-1": 1797, "symmetry": "A′ (⊥ b)", "relative_intensity": 21, "raman_active": true, "kinetic_energy": "H 93%"}, {"frequency_cm-1": 1806, "symmetry": "A″ (∥ b)", "relative_intensity": 2, "raman_active": true, "kinetic_energy": "H 97%"}, {"frequency_cm-1": 1822, "symmetry": "A′ (⊥ b)", "relative_intensity": 67, "raman_active": true, "kinetic_energy": "H 90%"}, {"frequency_cm-1": 1933, "symmetry": "A″ (∥ b)", "relative_intensity": 27, "raman_active": true, "kinetic_energy": "H 89%", "motion": "stretches O–H"}, {"frequency_cm-1": 2830, "symmetry": "A′ (⊥ b)", "relative_intensity": 63, "raman_active": true, "kinetic_energy": "H 92%", "motion": "stretches O–H"}, {"frequency_cm-1": 2862, "symmetry": "A″ (∥ b)", "relative_intensity": 26, "raman_active": true, "kinetic_energy": "H 92%", "motion": "stretches O–H"}, {"frequency_cm-1": 3093, "symmetry": "A″ (∥ b)", "relative_intensity": 3, "raman_active": true, "kinetic_energy": "H 95%", "motion": "stretches O–H"}, {"frequency_cm-1": 3095, "symmetry": "A′ (⊥ b)", "relative_intensity": 39, "raman_active": true, "kinetic_energy": "H 95%", "motion": "stretches O–H"}, {"frequency_cm-1": 3181, "symmetry": "A′ (⊥ b)", "relative_intensity": 90, "raman_active": true, "kinetic_energy": "H 93%", "motion": "stretches O–H"}, {"frequency_cm-1": 3194, "symmetry": "A′ (⊥ b)", "relative_intensity": 3, "raman_active": true, "kinetic_energy": "H 93%", "motion": "stretches O–H"}, {"frequency_cm-1": 3209, "symmetry": "A″ (∥ b)", "relative_intensity": 29, "raman_active": true, "kinetic_energy": "H 94%", "motion": "stretches O–H"}, {"frequency_cm-1": 3221, "symmetry": "A″ (∥ b)", "relative_intensity": 15, "raman_active": true, "kinetic_energy": "H 94%", "motion": "stretches O–H"}, {"frequency_cm-1": 3269, "symmetry": "A′ (⊥ b)", "relative_intensity": 24, "raman_active": true, "kinetic_energy": "H 95%", "motion": "stretches O–H"}, {"frequency_cm-1": 3285, "symmetry": "A″ (∥ b)", "relative_intensity": 3, "raman_active": true, "kinetic_energy": "H 95%", "motion": "stretches O–H"}, {"frequency_cm-1": 3348, "symmetry": "A′ (⊥ b)", "relative_intensity": 29, "raman_active": true, "kinetic_energy": "H 95%", "motion": "stretches O–H"}, {"frequency_cm-1": 3368, "symmetry": "A″ (∥ b)", "relative_intensity": 0, "raman_active": true, "kinetic_energy": "H 95%", "motion": "stretches O–H"}, {"frequency_cm-1": 3377, "symmetry": "A′ (⊥ b)", "relative_intensity": 14, "raman_active": true, "kinetic_energy": "H 94%", "motion": "stretches O–H"}, {"frequency_cm-1": 3380, "symmetry": "A″ (∥ b)", "relative_intensity": 19, "raman_active": true, "kinetic_energy": "H 93%", "motion": "stretches O–H"}, {"frequency_cm-1": 3405, "symmetry": "A′ (⊥ b)", "relative_intensity": 21, "raman_active": true, "kinetic_energy": "H 96%", "motion": "stretches O–H"}, {"frequency_cm-1": 3432, "symmetry": "A″ (∥ b)", "relative_intensity": 2, "raman_active": true, "kinetic_energy": "H 95%", "motion": "stretches O–H"}, {"frequency_cm-1": 3468, "symmetry": "A′ (⊥ b)", "relative_intensity": 39, "raman_active": true, "kinetic_energy": "H 92%", "motion": "stretches O–H"}, {"frequency_cm-1": 3469, "symmetry": "A″ (∥ b)", "relative_intensity": 0, "raman_active": true, "kinetic_energy": "H 92%", "motion": "stretches O–H"}, {"frequency_cm-1": 3485, "symmetry": "A′ (⊥ b)", "relative_intensity": 13, "raman_active": true, "kinetic_energy": "H 95%", "motion": "stretches O–H"}, {"frequency_cm-1": 3490, "symmetry": "A″ (∥ b)", "relative_intensity": 0, "raman_active": true, "kinetic_energy": "H 95%", "motion": "stretches O–H"}]}, "structure": {"cell": {"a": 7.798, "b": 3.635, "c": 13.51, "beta": 108.46}, "sites": [["Al", "2a", -0.0009, 0.017, 0.0008], ["O", "2a", 0.1544, 0.3878, 0.7855], ["O", "2a", 0.4704, 0.3087, 0.1751], ["O", "2a", 0.5001, 0.3542, 0.4966], ["O", "2a", 0.5375, 0.3173, 0.8339], ["O", "2a", 0.8506, 0.3864, 0.216], ["H", "2a", 0.1671, 0.2188, 0.7307], ["H", "2a", 0.1678, 0.2412, 0.8497], ["H", "2a", 0.3463, 0.2109, 0.1543], ["H", "2a", 0.3911, 0.2003, 0.4792], ["H", "2a", 0.4849, 0.4365, 0.1142], ["H", "2a", 0.5065, 0.4831, 0.7632], ["H", "2a", 0.5217, 0.4548, 0.8956], ["H", "2a", 0.606, 0.1915, 0.519], ["H", "2a", 0.6623, 0.2133, 0.8515], ["H", "2a", 0.8336, 0.2431, 0.1509], ["H", "2a", 0.8326, 0.2178, 0.2692], ["H", "2a", 1.003, 0.4964, 0.251], ["F", "2a", 0.1501, 0.0231, 0.1316], ["F", "2a", 0.1887, 0.0199, 0.952], ["F", "2a", 0.8067, 0.0243, 0.0477], ["F", "2a", 0.8437, 0.0244, 0.8693], ["F", "2a", 0.9975, 0.4809, 0.4997]], "relaxed_in": "r²SCAN+rVV10", "starting_structure": "a calculated one from the Materials Project"}, "ground_state": {"method": "r²SCAN+rVV10", "program": "dft", "energy_above_hull_meV_per_atom": 0, "magnetic_order": "none"}, "notes_on_the_results": {"notes": ["The second strongest line, at 3181 cm⁻¹, is 90% as strong as the strongest, so a small error could make them change places.", "The Born charges, as means over directions and each element's atoms, are 2.90 for Al, −1.13 for O, 0.69 for H and −1.10 for F. A line's dipole needn't follow from the mean Born charges, since their principal values run from −1.65 to −0.63 for O, from 0.24 to 2.17 for H and from −1.65 to −0.69 for F.", "The lowest vibration at Γ, at 44 cm⁻¹, is too near zero to tell whether the crystal would distort.", "A proton lies in a short hydrogen bond, which harmonic vibrations describe poorly."]}, "run_times": {"this_property": ["r²SCAN+rVV10 finite-difference Γ-point phonons with their ground state (46 atoms, 24 k-points): 13 min on 16 vCPUs (Intel Xeon).", "r²SCAN DFPT permittivity and Born charges with their ground state (46 atoms, 24 k-points, further k-points of its own for the field's response): 28 s on 16 vCPUs (Intel Xeon).", "Together these used 3.7 vCPU-hours."]}}